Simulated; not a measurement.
{"formula": "Y6Ge3S14", "space_group": "P3", "property": "band gap under pressure", "method": {"name": "r²SCAN, from cells of slightly less and more volume with the shape and atoms relaxed, at 0 K", "program": "dft", "known_error": "In our tests of r²SCAN on nine mostly stiff crystals without moments, the gap's dE/d ln V was on average 1.0 eV from the measured one and its dE/dP 7 meV per GPa, though a soft crystal's error per GPa can be many times that."}, "notes": ["The remaining notes are on the crystal's structure and ground state.", "The gap in r²SCAN is typically 20 to 30% too narrow, by our tests."], "caution": "Some of these results are doubtful; see the notes after them.", "structure": {"cell": {"a": 9.822, "c": 5.906}, "sites": [["Y", "3d", 0.0256, 0.4714, 0], ["Y", "3d", 0.3034, 0.193, 0.5149], ["Ge", "1a", 0, 0, 0.0908], ["Ge", "1b", "1/3", "2/3", 0.5789], ["Ge", "1c", "2/3", "1/3", 0.2234], ["S", "1a", 0, 0, 0.7177], ["S", "1b", "1/3", "2/3", 0.2072], ["S", "3d", 0.0896, 0.2351, 0.2494], ["S", "3d", 0.1889, 0.7569, 0.7404], ["S", "3d", 0.4047, 0.2293, 0.9513], ["S", "3d", 0.515, 0.0786, 0.4466]], "relaxed_in": "r²SCAN", "starting_structure": "a calculated one from the Alexandria database"}, "values": {"gap_slope_with_pressure_meV_per_GPa": null, "gap_slope_with_log_volume_eV": null, "least_direct_gap_slope_with_log_volume_eV": null, "hydrostatic_bulk_modulus_GPa": 57.1}, "ground_state": {"method": "r²SCAN", "program": "dft", "energy_above_hull_meV_per_atom": 27, "band_gap_eV": 1.51, "magnetic_order": "none"}, "notes_on_the_results": {"notes": ["With 2% less and more volume (steps of 0.02 in ln V), and the shape and atoms relaxed, the pressure changes by +1.18 and −1.10 GPa, which is a bulk modulus of 57.1 GPa. Each 1% of volume changes a by 0.04% and c by 0.92%.", "The r²SCAN gap changes by +37 meV when squeezed and by −87 meV when stretched. Those make no single slope. The squeezed side alone gives a dE/d ln V of −1.86 eV and the stretched side −4.36, and neither counts as a result.", "The least direct gap changes by −7 meV when squeezed and by −3 meV when stretched. Those make no single slope. The squeezed side alone gives a dE/d ln V of 0.35 eV and the stretched side −0.16, and neither counts as a result."]}, "run_times": {"this_property": ["r²SCAN relaxation in a fixed cell, 5 runs (23 atoms, 112 k-points): from 33 s (4 steps) to 1.9 min (7 steps) on 16 vCPUs (Intel Xeon), summing to 4.7 min.", "r²SCAN single point with band energies, 3 runs (23 atoms, 24 k-points): from 19 s (bands at 30 k-points) to 22 s (bands at 29 k-points) on 16 vCPUs (Intel Xeon), summing to 60 s.", "Together these used 91 vCPU-minutes."]}}